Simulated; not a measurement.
{"formula": "TaFe2Ru", "space_group": "P4mm", "property": "electric field gradients and quadrupole couplings", "method": {"name": "r²SCAN", "program": "dft", "known_error": "In our tests on 74 crystals, none a known magnet or with a U, 83 quadrupole couplings lay typically 10% from the measured ones, but small ones can be far off, and in four salts with nearly degenerate d orbitals Fe's Mössbauer splittings were mostly 1.6 to 3 times too large."}, "notes": ["The gradients are for atoms at rest. Vzz is the tensor's principal value of largest size. A coupling is the size of eQVzz/h, for the isotope's tabulated quadrupole moment Q (Stone, IAEA, INDC(NDS)-0833, 2021). A site's number counts its element's sites in the structure's order.", "Spin–orbit coupling is left out, which can move the gradients at and beside Ta. In our tests it moved some heavy elements' by next to nothing, and Bi's in Bi₂Se₃ by over half.", "The gradients are those of the magnetic state, whose order, uneven filling of the orbitals or slight distortion can give a site a gradient or an asymmetry that the structure's symmetry forbids. Where it makes a site's atoms differ, the largest is given. An NQR line leaves out the hyperfine field of that order, which would split it.", "The remaining notes are on the crystal's structure and ground state.", "r²SCAN puts the magnetic metals Cr, Fe and Co too low in energy beside many of their compounds, so one that has been made can seem unstable, most of all where that element is among its competing phases.", "r²SCAN can give a metal moments that are too large, or that the real one lacks, and can choose the wrong order."], "caution": "Some of these results are doubtful; see the notes after them.", "values": {"sites": {"Ta": {"Vzz_1e21_V_per_m2": 5.84, "asymmetry": 0.0, "isotope": "181Ta", "quadrupole_coupling_size_MHz": 448, "highest_NQR_line_MHz": 96.0}, "Fe1": {"Vzz_1e21_V_per_m2": -0.2, "asymmetry": 0.0}, "Fe2": {"Vzz_1e21_V_per_m2": -1.08, "asymmetry": 0.0}, "Ru": {"Vzz_1e21_V_per_m2": -2.77, "asymmetry": 0.0, "Vzz_axis": "along c (towards a neighbouring Fe)", "isotope": "101Ru", "quadrupole_coupling_size_MHz": 30.8, "highest_NQR_line_MHz": 9.24}}}, "structure": {"cell": {"a": 3.064, "c": 5.886}, "sites": [["Ta", "1a", 0, 0, 0], ["Fe", "1a", 0, 0, 0.4804], ["Fe", "1b", 0.5, 0.5, 0.257], ["Ru", "1b", 0.5, 0.5, 0.7399]], "relaxed_in": "r²SCAN", "starting_structure": "a calculated one from the Alexandria database"}, "ground_state": {"method": "r²SCAN", "program": "dft", "energy_above_hull_meV_per_atom": 52, "magnetic_order": "ferromagnetic"}, "notes_on_the_results": {"notes": ["By Löwdin's projections, Ru's d orbitals hold 7.43 electrons, and dxy + dx²−y² − (dxz + dyz)/2 − dz² is −0.02, with z along the axis of Vzz. These counts move charge from anions to cations, so they compare only between sites with like neighbours, and to about 0.03 electron. A positive imbalance makes Vzz more positive, but uneven p orbitals, which aren't counted, often outweigh it.", "At Ta, Fe1 and Fe2, a coarser mesh of k-points may change the gradient by up to a quarter, or by 0.04 × 10²¹ V/m² where it is small."]}, "run_times": {"this_property": ["r²SCAN single point with electric field gradients, 2 runs (4 atoms, spin-polarised): 35 s (7,056 k-points) and 70 s (17,576 k-points) on 16 vCPUs (AMD EPYC).", "r²SCAN single point (4 atoms, 3,600 k-points, spin-polarised): 3.6 min on 4 vCPUs (Intel Xeon).", "Together these used 43 vCPU-minutes."]}}